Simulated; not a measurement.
{"material": "perovskite LaAlO₃, as a (110) film at 0% biaxial strain", "wanted": "its permittivity, soft modes and gap, as a capacitor's dielectric", "series": ["perovskite LaAlO₃, as a (hkl) film at 0% biaxial strain: the film's plane changes", "perovskite LaAlO₃, as a (110) film under biaxial strain: the strain changes", "perovskite LaMO₃, as a (110) film at 0% biaxial strain: M changes"], "method": "Plane-wave PAW DFT in VASP 6.6.1 (a patched build, r10), at 0 K and without spin, in a neutral periodic cell, La₄Al₄O₁₂. It has a cutoff of 600 eV, mostly the GW potentials, a correction for Pulay stress, and 16 k-points, moved a quarter of a step off Γ. The learned potential PET-MAD searched for distortions from 34 shaken starts, in 2 orientations, and PBEsol relaxed its lowest 3 minima and went on from the lowest. Each functional relaxed the atoms and the lattice itself, and went on downhill wherever a vibration at Γ was unstable, alone or with a strain, whose stiffness was taken from the learned potential. So only distortions with this cell's period were tried. The film is a bulk cell with no surfaces, which can stretch and shear out of its plane. Its strain is counted from the stress-free cell's lattice in the same functional, made cubic at its own volume, and is positive in tension. Force constants are by central differences: along all 57 directions in PBEsol, and along the soft and polar ones (8 in r²SCAN+rVV10 and 8 in the LDA) in the others, with PBEsol's between the rest. Optical permittivities and Born charges are by perturbation theory, which VASP doesn't have for meta-GGAs. So each permittivity that is labelled r²SCAN+rVV10 has that functional's structure and forces, but PBEsol's optical part and Born charges on that structure. For fields of 1 MV/cm, the atoms are relaxed at fixed strain under the field's forces on their zero-field Born charges, with the symmetry that the field leaves. Gaps are on a finer mesh through Γ. A hybrid's is for the r²SCAN+rVV10 structure, as PBEsol's gap there plus the hybrid's change from it on a coarse mesh. The dielectric-dependent hybrid is PBE0 with its share of exact exchange set to 1 over PBEsol's mean optical permittivity there.", "definitions": "Permittivities are relative and at fixed strain, for one domain with classical ions at 0 K, and have no part from moving walls, hopping defects or carriers. a, b and c are the conventional axes of the ideal perovskite structure, as this cell deforms them. Where it shears them, values along a, b and c are along the three perpendicular directions that lie nearest to them. A mean is a third of the trace. A numerical range is for every force constant being 0.1 eV/Å² stiffer or softer, and a permittivity is given as over a value where a direction that carries a dipole is too flat to resolve. The permittivity between two fields is the change in electric displacement over the change in field, each applied to the relaxed cell. An axis's soft mode is the lowest transverse vibration that gives at least a tenth of the ions' permittivity along it, or else the one that gives most. Where several give about a tenth, a slight change in the forces can change which that is. Even with no strain, a film's plane can split equal vibrations, and so their share. Vibrations within 5 per cm of each other count as one. A negative frequency is an imaginary one. A polar distortion is one that allows a polarisation which the ions on their ideal sites wouldn't, and may be only a dopant's off-centring. Shifts are from the nearest ideal sites, less the anions' mean shift. Their polarisation has no part from the electrons, and includes that of the atoms that move around a dopant or vacancy, which isn't ferroelectricity. Space groups hold within 0.012 Å, and coordinations are Hoppe's effective ones. A cell's framework is the bonds of the cations on Al's sites, up to 1.3 times each one's mean length. The cell counts as its phase while it keeps most of the ideal framework's bonds, gains few others, and keeps roughly its shape, so it may be tilted, distorted, or rebuilt around a dopant.", "known_errors": ["Against measurements, where the first method is judged by marks that were set beforehand. In these checks alone, a cell with any polar distortion counts as having a 1/ε of 0, since none of the measured crystals is ferroelectric.", "1/ε of zirconates, hafnates, scandates and like perovskites at room temperature, in r²SCAN+rVV10, PBEsol and the LDA: 22 values are off by a mean 10%, 13% and 11%, or with signs −2.5%, −8% and −2.3% (mark 20%). That passes.", "1/ε between undoped oxides or their axes, in r²SCAN+rVV10, PBEsol and the LDA: 20 changes are off by 23%, 24% and 26% of their mean size (mark 50%); the sign is right in 20, 20 and 20 of 20 (mark 80%). That passes. Scored again afterwards, with each polar cell's own permittivity: 20 changes are off by 24%, 26% and 26% of their mean size; the sign is right in 20, 19 and 20 of 20.", "Anatase's soft mode under strain, with no measurement on strained rutile, in r²SCAN+rVV10, PBEsol and the LDA: 3 changes are off by 113%, 121% and 62% of their mean size (mark 50%); the sign is right in 3, 3 and 3 of 3 (mark 100%). That misses.", "The permittivity in a field has no check against measurements for such oxides.", "Undoped oxides' soft modes at room temperature, in r²SCAN+rVV10, PBEsol and the LDA: 11 values are off by a mean 17%, 27% and 15%, or with signs −14%, −27% and −9% (mark 15%). That misses.", "Lattice constants from rutile to RuO₂, IrO₂ and SnO₂, in r²SCAN+rVV10, PBEsol and the LDA: 6 changes are off by 10%, 17% and 16% of their mean size (mark 20%); the sign is right in 6, 6 and 6 of 6 (mark 100%). That passes.", "Undoped oxides' lattice constants at room temperature, in r²SCAN+rVV10, PBEsol and the LDA: 12 values are off by a mean 0.2%, 0.3% and 1.2%, or with signs −0.2%, −0.3% and −1.2% (mark 0.5%). That passes.", "Undoped oxides' optical permittivity, which for the first method is PBEsol's on its structure, in r²SCAN+rVV10, PBEsol and the LDA: 7 values are off by a mean 15%, 16% and 15%, or with signs 15%, 16% and 15% (mark 10%). That misses.", "Undoped oxides' gaps, mostly optical ones, in HSE06, the dielectric-dependent hybrid, r²SCAN+rVV10, PBEsol and the LDA: 18 values are off by a mean 8%, 6%, 29%, 42% and 40%, or with signs −2.6%, 3.0%, −29%, −42% and −40% (mark 10%); 11 changes are off by 38%, 20%, 38%, 48% and 43% of their mean size (mark 50%); the sign is right in 10, 11, 10, 9 and 10 of 11 (mark 80%). That passes.", "A ferroelectric cell's permittivity is that of one frozen domain. So a dopant or strain that makes it more polar can lower it here, and yet raise it at room temperature, by bringing the Curie point nearer. No such permittivity has a check against measurements.", "A finer k-mesh moved a soft mode's force constant by up to 0.1 eV/Å² in rutile, anatase and SrTiO₃, which is about 3% of a permittivity of 100, and 30% of one of 1,000. Equivalent axes can differ by as much. Four cases were repeated whole on finer meshes, which moved their gaps by under 1%.", "In the first 63 repeats in Quantum ESPRESSO, with other potentials, PBEsol's 1/ε differed by a median 3%. Soft crystals differed more: KTaO₃'s permittivity was about 330 here and 2,500 there, and BaO's 109 and 75.", "The learned potential slightly favours polar forms. Of the first 135 cells that were searched again from another seed, two ended lower, by 1 and 4 meV per formula unit. "], "doubts": ["Some of these results are doubtful; see the notes after them."], "static_permittivity_normal_to_the_film": {"r²SCAN+rVV10": 27.0, "PBEsol": 28.5, "LDA": 26.6}, "static_permittivity_along_a_b_c": {"r²SCAN+rVV10": [26.2, 26.2, 26.2], "PBEsol": [26.9, 26.9, 26.9], "LDA": [25.5, 25.5, 25.4]}, "mean_static_permittivity": {"r²SCAN+rVV10": 26.2, "PBEsol": 26.9, "LDA": 25.4}, "principal_static_permittivities": {"r²SCAN+rVV10": [25.3, 25.4, 27.9], "PBEsol": [25.2, 25.3, 30.2], "LDA": [24.2, 24.4, 27.7]}, "optical_permittivity_along_a_b_c": {"PBEsol on the r²SCAN+rVV10 structure": [4.81, 4.81, 4.81], "PBEsol": [4.76, 4.76, 4.78], "LDA": [4.75, 4.75, 4.77]}, "normal to the film": {"static_permittivity's_numerical_range": {"r²SCAN+rVV10": [26.7, 27.4], "PBEsol": [28.1, 29.0], "LDA": [26.2, 26.9]}, "permittivity_between_fields_of_±1_MV_per_cm": {"r²SCAN+rVV10": 27.0, "PBEsol": 28.7, "LDA": 26.7}, "polarisation_gained_in_each_field_uC_per_cm2": {"r²SCAN+rVV10": [2.3, 2.3], "PBEsol": [2.46, 2.46], "LDA": [2.27, 2.27]}, "energy_stored_in_each_field_J_per_cm3": {"r²SCAN+rVV10": [1.15, 1.15], "PBEsol": [1.24, 1.24], "LDA": [1.14, 1.14]}}, "soft_mode_along_a_b_c_per_cm": {"r²SCAN+rVV10": [170, 170, 170], "PBEsol": [160, 160, 160], "LDA": [171, 171, 171]}, "its_share_of_the_ions'_permittivity": {"r²SCAN+rVV10": [0.3, 0.3, 0.28], "PBEsol": [0.33, 0.33, 0.3], "LDA": [0.31, 0.31, 0.28]}, "the_cell's_lowest_and_highest_optical_vibration_per_cm": {"PBEsol": [15, 755]}, "gap_eV": {"r²SCAN+rVV10": 4.32, "PBEsol": 3.89, "LDA": 3.85, "HSE06": 5.3, "dielectric-dependent hybrid": 5.68}, "dielectric-dependent_hybrid's_share_of_exact_exchange": 0.208, "space_group": {"r²SCAN+rVV10": "R-3c", "PBEsol": "C2/c", "LDA": "C2/c"}, "a_b_c_A": {"r²SCAN+rVV10": [3.779, 3.779, 3.781], "PBEsol": [3.777, 3.777, 3.779], "LDA": [3.746, 3.746, 3.748]}, "angles_deg": {"r²SCAN+rVV10": [89.9, 89.9, 90.0], "PBEsol": [89.8, 89.8, 90.1], "LDA": [89.8, 89.8, 90.1]}, "volume_per_formula_unit_A3": {"r²SCAN+rVV10": 54.0, "PBEsol": 53.91, "LDA": 52.6}, "mean_polar_shift_of_Al_along_a_b_c_A": {"r²SCAN+rVV10": [0.0, 0.0, 0.0], "PBEsol": [0.0, 0.0, 0.0], "LDA": [0.0, 0.0, 0.0]}, "mean_angle_at_the_anions_that_join_octahedra_deg": {"r²SCAN+rVV10": 171.0, "PBEsol": 168.2, "LDA": 169.5}, "as_a_film": {"normal_along_a_b_c": [0.71, 0.71, 0.0], "mean_stress_in_the_plane_GPa": {"r²SCAN+rVV10": -0.3, "PBEsol": -0.4, "LDA": -0.4}, "energy_over_the_stress-free_cell_meV_per_formula_unit": {"r²SCAN+rVV10": 0.1, "PBEsol": 0.2, "LDA": 0.2}}, "what_explains_them_in_r²SCAN+rVV10": {"by_element": {"La": {"mean_bond_A": 2.649, "shortest_bond_A": 2.525, "coordination": 11.4, "largest_shift_A": 0.0, "mean_PBEsol_born_charge_along_a_b_c_e": [4.44, 4.44, 4.45]}, "Al": {"mean_bond_A": 1.896, "shortest_bond_A": 1.896, "coordination": 6.0, "largest_shift_A": 0.0, "mean_PBEsol_born_charge_along_a_b_c_e": [2.91, 2.91, 2.91]}, "O": {"largest_shift_A": 0.15, "mean_PBEsol_born_charge_along_a_b_c_e": [-2.45, -2.45, -2.45]}}, "framework's_bonds": {"ideal": 24, "lost": 0, "new": 0}, "valence_edge": {"over_the_mean_potential_at_the_oxygen_cores_eV": 121.87, "elements'_shares": {"O": 0.96}}, "conduction_edge": {"over_the_mean_potential_at_the_oxygen_cores_eV": 126.19, "elements'_shares": {"La": 0.88, "O": 0.12}}}, "changes": {"from": "perovskite LaAlO₃, stress-free", "1000 over the mean static permittivity": {"r²SCAN+rVV10": 0.1, "PBEsol": -0.2, "LDA": -0.2, "methods_agree_on_the_sign": "too close to tell"}, "the gap, in eV": {"r²SCAN+rVV10": 0.13, "PBEsol": 0.16, "LDA": 0.12, "HSE06": 0.15, "dielectric-dependent hybrid": 0.15, "methods_agree_on_the_sign": "yes"}}, "r²SCAN+rVV10_structure": {"cell_A": [[3.778, 3.778, 0.014], [3.781, -3.781, 0.0], [0.0, 0.0, -7.562]], "fractional_positions": {"La": "0.0000 0.0000 0.5000; 0.0000 0.0000 0.0000; 0.5000 0.5000 0.5000; 0.5000 0.5000 0.0000", "Al": "0.0000 0.5000 0.7500; 0.0000 0.5000 0.2500; 0.5000 0.0000 0.7500; 0.5000 0.0000 0.2500", "O": "0.0000 0.5273 0.5000; 0.0000 0.4727 0.0000; 0.2644 0.2644 0.7364; 0.5000 0.9727 0.5000; 0.2356 0.2356 0.2636; 0.5000 0.0273 0.0000; 0.2356 0.7644 0.7636; 0.2644 0.7356 0.2364; 0.7644 0.2356 0.7364; 0.7356 0.7356 0.7636; 0.7356 0.2644 0.2636; 0.7644 0.7644 0.2364"}}, "notes_on_the_results": {"doubts": ["In r²SCAN+rVV10, PBEsol and the LDA a vibration is so flat that the space group, and the directions of any tilts or polarisation, aren't settled."]}, "run_times": ["a search with the learned potential PET-MAD, 2 runs (20 atoms): 95 to 97 s each on 16 vCPUs (AMD EPYC).", "PBEsol relaxation in VASP, 8 runs (20 atoms): 97 to 380 s each on 16 vCPUs (AMD EPYC, Intel Xeon).", "PBEsol forces on displaced atoms in VASP, 4 runs (20 atoms): 293 to 889 s each on 16 vCPUs (AMD EPYC, Intel Xeon).", "r²SCAN+rVV10 relaxation in VASP, 2 runs (20 atoms): 574 to 671 s each on 16 vCPUs (AMD EPYC).", "PBEsol permittivity and Born charges by perturbation theory in VASP, 3 runs (20 atoms): 363 to 805 s each on 16 vCPUs (AMD EPYC).", "r²SCAN+rVV10 forces on displaced atoms in VASP, 4 runs (20 atoms): 537 to 570 s each on 16 vCPUs (AMD EPYC, Intel Xeon).", "r²SCAN+rVV10 relaxation under constant forces in VASP (20 atoms): 1,317 s on 16 vCPUs (AMD EPYC).", "r²SCAN+rVV10 levels on a fine mesh in VASP (20 atoms): 258 s on 16 vCPUs (AMD EPYC).", "PBEsol relaxation under constant forces in VASP (20 atoms): 209 s on 16 vCPUs (AMD EPYC).", "PBEsol levels on a fine mesh in VASP, 3 runs (20 atoms): 100 to 130 s each on 16 vCPUs (AMD EPYC, Intel Xeon).", "LDA relaxation in VASP, 2 runs (20 atoms): 97 to 229 s each on 16 vCPUs (AMD EPYC, Intel Xeon).", "LDA forces on displaced atoms in VASP, 2 runs (20 atoms): 360 to 417 s each on 16 vCPUs (AMD EPYC).", "LDA permittivity and Born charges by perturbation theory in VASP (20 atoms): 342 s on 16 vCPUs (AMD EPYC).", "LDA relaxation under constant forces in VASP (20 atoms): 117 s on 16 vCPUs (AMD EPYC).", "LDA levels on a fine mesh in VASP (20 atoms): 97 s on 16 vCPUs (AMD EPYC).", "HSE06 single point in VASP, 2 runs (20 atoms): 249 to 255 s each on 32 vCPUs (AMD EPYC).", "dielectric-dependent hybrid single point in VASP (20 atoms): 280 s on 32 vCPUs (AMD EPYC)."]}